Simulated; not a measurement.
{"formula": "BaH2TeO2F4", "space_group": "Pmn2_1", "property": "dielectric response", "method": {"name": "r²SCAN perturbation theory, at 0 K", "program": "dft"}, "notes": ["Harmonic stretches of bonds to H lie several per cent above the real ones.", "Any group that turns in the real crystal, and would add to the static permittivity, is held here in one orientation.", "The indices and the reflectance, at normal incidence, hold well below the gap and above the vibrations, and the polarisability is by Clausius and Mossotti's relation. A single permittivity is a mean over directions, and the single index and the reflectance follow from the mean electronic permittivity. The principal indices are listed lowest first, and the birefringence is their spread.", "Tensors have x along a and y in the plane of a and b, and a Born tensor is that of the atom at its site's listed position, with a row for each direction of the field. An element's sites are numbered in the structure's order.", "The listed frequencies are harmonic, at Γ and transverse, with each degenerate set given once. Stability away from Γ wasn't calculated.", "The static permittivity is for a cell that keeps its shape, so it leaves out any part from a piezoelectric strain.", "The values leave out spin–orbit coupling.", "The remaining notes are on the crystal's structure and ground state.", "The gap in r²SCAN is typically 20 to 30% too narrow, by our tests.", "With spin–orbit coupling a gap in r²SCAN is usually too narrow, so it needn't be nearer the real one than the gap without."], "caution": "The crystal's structure or ground state is in some doubt; see the notes after the results.", "structure": {"cell": {"a": 8.236, "b": 7.057, "c": 4.697}, "sites": [["Ba", "2a", 0, -0.1439, 0], ["H", "4b", 0.2075, 0.4564, -0.0607], ["Te", "2a", 0, 0.3604, 0.3103], ["O", "4b", 0.1695, 0.5139, 0.1167], ["F", "2a", 0, 0.2376, -0.0657], ["F", "2a", 0, 0.6922, 0.5092], ["F", "4b", 0.1699, 0.1314, 0.3455]], "relaxed_in": "r²SCAN", "starting_structure": "a calculated one from the Open Quantum Materials Database"}, "values": {"static_permittivity": 10.4, "electronic_permittivity": 2.68, "ionic_permittivity": 7.69, "refractive_index": 1.64, "principal_refractive_indices": [1.594, 1.653, 1.659], "birefringence": 0.065, "reflectance_below_the_gap": 0.058, "electronic_polarisability_Å3_per_formula_unit": 11.7, "static_permittivity_tensor": [[9.85, 0, 0], [0, 14.4, 0], [0, 0, 6.87]], "electronic_permittivity_tensor": [[2.73, 0, 0], [0, 2.75, 0], [0, 0, 2.54]], "born_charges_e": [{"site": "Ba", "mean": 2.71, "tensor": [[2.38, 0, 0], [0, 3.14, 0.2], [0, 0.06, 2.61]]}, {"site": "H", "mean": 0.54, "tensor": [[0.6, -0.11, -0.49], [0.04, 0.19, -0.13], [-0.29, 0.05, 0.83]]}, {"site": "Te", "mean": 4.4, "tensor": [[4.75, 0, 0], [0, 4.99, -0.05], [0, -0.02, 3.46]]}, {"site": "O", "mean": -1.5, "tensor": [[-1.87, -0.38, 0.73], [-0.38, -1.05, 0.46], [0.36, 0.19, -1.59]]}, {"site": "F1", "mean": -1.13, "tensor": [[-0.67, 0, 0], [0, -1.25, -0.44], [0, -0.27, -1.49]]}, {"site": "F2", "mean": -1.36, "tensor": [[-0.76, 0, 0], [0, -1.7, -0.29], [0, -0.4, -1.62]]}, {"site": "F3", "mean": -1.34, "tensor": [[-1.58, 0.68, -0.11], [0.66, -1.73, -0.1], [-0.22, 0.03, -0.72]]}], "infrared_active_frequencies_cm-1": [55, 63, 71, 74, 77, 108, 118, 128, 134, 143, 151, 158, 159, 178, 198, 205, 215, 233, 235, 251, 280, 291, 292, 317, 332, 342, 359, 375, 386, 406, 483, 492, 547, 547, 608, 614, 696, 721, 1027, 1106, 1149, 3468, 3523, 3545], "permittivity_that_each_adds": [0.02, 0.15, 0.4, 0.66, 0.07, 0.0, 0.0, 0.05, 2.73, 0.01, 0.01, 0.05, 0.6, 0.24, 0.09, 0.03, 0.01, 0.68, 0.23, 0.45, 0.08, 0.34, 0.1, 0.16, 0.05, 0.03, 0.03, 0.04, 0.01, 0.01, 0.04, 0.04, 0.07, 0.0, 0.03, 0.05, 0.03, 0.02, 0.01, 0.04, 0.01, 0.01, 0.01, 0.0], "other_optical_frequencies_cm-1": [60, 87, 100, 127, 159, 202, 249, 344, 352, 528, 590, 1003, 3468], "highest_polar_longitudinal_frequency_cm-1": 3545}, "ground_state": {"method": "r²SCAN", "program": "dft", "energy_above_hull_meV_per_atom": 38, "magnetic_order": "none"}, "notes_on_the_results": {"notes": ["Of the 7.69 that the ions add to the mean permittivity, 2.73 comes from the vibration at 134 cm⁻¹ (kinetic energy 67% F and 31% Ba), 0.68 from that at 233 cm⁻¹ (74% F and 12% Te) and 0.66 from that at 74 cm⁻¹ (50% Ba, 23% Te and 21% F). The lowest vibration that adds 0.1 or more is at 63 cm⁻¹ (92% Ba), and adds 0.15. The polar vibrations' mean frequency, weighted by what each adds and taken over inverse squares, is 127 cm⁻¹.", "The lowest optical vibration's kinetic energy is 47% Ba, 36% Te and 11% F, and the highest one's 94% H.", "The remaining notes are on the crystal's structure and ground state.", "The crystal's relaxation moved far from the starting structure."], "on_the_method": {"known_error": "In our tests against measurements, in r²SCAN, electronic permittivities of main-group and closed-shell compounds were typically 4% too high (65 crystals), and static ones under 20 were 4% off (85, mostly measured at room temperature), but no tested crystal was molecular or hydrogen-bonded."}}, "run_times": {"this_property": ["r²SCAN DFPT Γ-point phonons, permittivity and Born charges with their ground state (20 atoms, 54 k-points, further k-points of its own for the field's response): 50 s on 16 vCPUs (AMD EPYC)."]}}